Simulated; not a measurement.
{"formula": "Sr2Hf3O8", "space_group": "C2/m", "property": "point defect", "of": {"defect": "interstitial H"}, "method": {"name": "r²SCAN supercell at one k-point, searched from several starting structures in PBEsol, corrected for its size, and set against HSE06's band edges", "program": "VASP 6.6.1, with our DFT code for the band edges and the permittivity, and pydefect 0.10.1 for the correction", "known_error": "Hydrogen's levels were 0.07 eV from measured ones on average in eight semiconductors, though in wide gaps it came out deep where a shallow state is also seen; formation energies were 0.5 eV off for Schottky and Frenkel pairs, nearly all in halides, and a like calculation of neutral oxygen vacancies was 0.8 eV off."}, "notes": ["Charges from +1 to −1 were calculated, in a supercell of 65 atoms whose images lie 9.9 Å apart. There, at one mean-value k-point, away from Γ, VASP relaxed eleven defect structures with PBEsol, and then, with r²SCAN, the best at each charge that the defect held. A relaxation stops, often at its first step in the second functional, once it is predicted to gain under 4 meV more in the first or 8 meV in the second, and that gain is counted. One that runs out of steps may have up to 50 meV left. The size correction (after Kumagai and Oba) uses a static permittivity of 9.4 to 17.6 by axis.", "Only its likeliest places were calculated, so a lower one may have been missed. Only the nearest neighbours are listed, so longer bonds may be left out. HSE06 often makes so wide a gap too narrow, by a few tenths of an eV or, in the widest, by over 2 eV, so levels may lie further from one edge or both than is given, and one just inside the true gap may be missed. The edges' error also passes into the formation energies of charged states, and of those with a shallow or localised carrier.", "The remaining notes are on the crystal's structure and ground state.", "The gap in r²SCAN is typically 20 to 30% too narrow, by our tests."], "caution": "Some of these results are doubtful; see the notes after them.", "structure": {"cell": {"a": 11.859, "b": 6.515, "c": 5.451, "beta": 110.71}, "sites": [["Sr", "4i", 0.2798, 0, 0.8409], ["Hf", "2a", 0, 0, 0], ["Hf", "4h", 0, 0.2629, 0.5], ["O", "4i", 0.0961, 0, 0.4071], ["O", "4i", 0.3969, 0, 0.5445], ["O", "8j", 0.1027, 0.2169, 0.8912]], "relaxed_in": "r²SCAN", "starting_structure": "a calculated one from the Alexandria database"}, "values": {"host_band_gap_eV": 5.95, "stable_charges": [1, -1], "transition_levels": [{"charges": "+1/-1", "above_valence_band_eV": 4.21, "below_conduction_band_eV": 1.74}], "formation_energy_with_fermi_level_at_valence_band_top_eV": {"+1": -2.35, "-1": 6.07}, "formation_energy_with_fermi_level_in_mid_gap_eV": 0.63, "growth_for_these_energies": {"favours_the_defect": "most", "chemical_potentials_from_elements_at_0_K_eV": {"H": -0.71}, "in_equilibrium_with": ["H₂ gas at 1000 K and 1 bar"]}}, "ground_state": {"method": "r²SCAN", "program": "our DFT code", "energy_above_hull_meV_per_atom": 69, "magnetic_order": "none"}, "notes_on_the_results": {"notes": ["Aligned by the mean electrostatic potential, HSE06's valence-band top lies 0.73 eV below r²SCAN's, and its conduction-band bottom 0.37 eV above r²SCAN's, whose gap is 4.86 eV with the supercell's settings. These values leave out spin–orbit coupling, which hardly changes the ground state's gap. Unless it is said below, a deep level stays put while those edges move, so its depth changes by that edge's shift.", "The level (+1/−1) takes more than one electron at once (negative U), and there the charge 0 lies 0.98 eV higher with its electron self-trapped (and its self-interaction taken out).", "At a charge of +1, it has 1 O at 0.98 Å. At a charge of −1, it has 2 Hf at 1.89 to 1.99 Å, 4 O at 2.14 to 2.28 Å and 1 Sr at 2.31 Å.", "These further numbers aren't settled. The distortion that traps the electron costs 1.08 eV, so that its light would peak at 4.11 eV.", "With the Fermi level at the valence-band top, the formation energy is 2.84 eV at a charge of 0. By these runs that charge is never stable.", "H₂ is taken as no richer than at 1000 K and 1 bar, and all else is at 0 K. Steam and hydrogen's other gaseous compounds are counted only as solids at 0 K, so in a crystal that hydrogen reduces easily the true formation energy is higher. With the Fermi level less than 2.35 eV above the valence-band top its energy is below zero, so it would form until it had pushed the Fermi level back."]}, "run_times": {"this_property": ["Our DFT code, r²SCAN single point (13 atoms, 48 k-points): 8 s on 4 vCPUs (Intel Xeon 6975P-C).", "Our DFT code, HSE06 single point with band energies (13 atoms, 30 k-points, bands at 5 k-points): 40 s on 16 vCPUs (AMD EPYC).", "Our DFT code, r²SCAN single point with band energies (13 atoms, 135 k-points, bands at 4 k-points): 20 s on 4 vCPUs (Intel Xeon 6975P-C).", "Our DFT code, r²SCAN DFPT Γ-point phonons, permittivity and Born charges with their ground state (13 atoms, 48 k-points, further k-points of its own for the field's response): 5 s on one H100 GPU.", "pydefect, finite-size charge corrections, 17 runs: 2 to 3 s each on 4 vCPUs (AMD EPYC), summing to 38 s.", "Its runs, timed or not, include those on the perfect crystal, and any on an element, but not those behind its hull of competing phases."]}}